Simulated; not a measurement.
{"formula": "Rb2KAsBr6", "space_group": "Fm-3m", "property": "Bader charges", "method": {"name": "r²SCAN+rVV10, with Bader's analysis of the density", "program": "our DFT code", "known_error": "In our tests on over 100 crystals, our DFT code's and VASP's mean charges of an element differed by 0.01 e in the median, and by about 0.3 e at most, in perchlorates, where our DFT code's match a calculation with all the electrons."}, "notes": ["A Bader charge is not an oxidation state: in a salt it's usually smaller, and in an alloy it also counts how the atoms share the space.", "Our own script averages the atoms' charges, and gives any maximum of the density on a bond between two like atoms of a non-metal or metalloid to those atoms.", "The remaining notes are on the crystal's structure and ground state.", "The gap of a halide in r²SCAN+rVV10 is typically 25 to 35% too narrow, by our tests."], "values": {"mean_charges_e": {"Rb": 0.9, "K": 0.81, "As": 1.11, "Br": -0.62}, "mean_basin_volumes_Å3": {"Rb": 34.2, "K": 18.8, "As": 15.1, "Br": 42.7}}, "structure": {"cell": {"a": 11.305}, "sites": [["Rb", "8c", 0.25, 0.25, 0.25], ["K", "4a", 0, 0, 0], ["As", "4b", 0.5, 0.5, 0.5], ["Br", "24e", 0.2676, 0, 0]], "relaxed_in": "r²SCAN+rVV10", "starting_structure": "a calculated one from the Materials Project"}, "ground_state": {"method": "r²SCAN+rVV10", "program": "our DFT code", "energy_above_hull_meV_per_atom": 76, "magnetic_order": "none"}, "run_times": {"this_property": ["Our DFT code, r²SCAN+rVV10 single point with Bader charges (10 atoms, 5×5×5 k-mesh): 9 s on 4 vCPUs (AMD EPYC)."]}}